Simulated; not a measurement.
{"formula": "AuScS2", "space_group": "C2/c", "property": "Mössbauer parameters", "of": {"nucleus": "197Au"}, "method": {"name": "r²SCAN", "program": "dft", "known_error": "Those of linear gold(I) were 11 to 38% too small, and those of square-planar gold(III) up to 1.9 mm/s off, most of all where the measured one is near zero."}, "notes": ["Spin–orbit coupling is left out, which can move the gradients at and beside Au. In our tests it moved some heavy elements' by next to nothing, and Bi's in Bi₂Se₃ by over half.", "The remaining notes are on the crystal's structure and ground state.", "The gap in r²SCAN is typically 20 to 30% too narrow, by our tests."], "structure": {"cell": {"a": 14.411, "b": 3.81, "c": 6.594, "beta": 105.76}, "sites": [["Au", "4a", 0, 0, 0], ["Sc", "4c", 0.25, 0.25, 0], ["S", "8f", 0.1519, 0.2444, 0.6105]], "relaxed_in": "r²SCAN", "starting_structure": "a calculated one from the Alexandria database"}, "values": {"sites": {"Au": {"isomer_shift_mm_per_s": null, "quadrupole_splitting_mm_per_s": -4.56, "Vzz_1e21_V_per_m2": -43.0, "asymmetry": 0.06, "Vzz_axis": "towards a neighbouring S"}}}, "ground_state": {"method": "r²SCAN", "program": "dft", "energy_above_hull_meV_per_atom": 43, "magnetic_order": "none"}, "notes_on_the_results": {"notes": ["The parameters are for atoms at rest. Velocities are for the γ ray of 77.3 keV. The splitting has the sign of eQVzz, for the ground level's tabulated quadrupole moment Q of +547 mb (Stone, IAEA, INDC(NDS)-0833, 2021).", "At Au the isomer shift comes out as +1.00 mm/s.", "By Löwdin's projections in the DFT code, Au's d orbitals hold 9.70 electrons, and dxy + dx²−y² − (dxz + dyz)/2 − dz² is +0.24, with z along the axis of Vzz. These counts move charge from anions to cations, so they compare only between sites with like neighbours, and to about 0.03 electron. A positive imbalance makes Vzz more positive, but uneven p orbitals, which aren't counted, often outweigh it.", "The isomer shift is against a source in Pt, from the density at the nucleus by a straight line that is fitted to the measured shifts of 12 sites. It misses those by nearly a fifth of their range, so the shift isn't given as a value."]}, "run_times": {"this_property": ["r²SCAN single point with electric field gradients (8 atoms, 240 k-points): 20 s on 4 vCPUs (Intel Xeon).", "r²SCAN single point (8 atoms, 240 k-points): 15 s on 4 vCPUs (AMD EPYC).", "Together these used 2.3 vCPU-minutes."]}}